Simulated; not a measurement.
{"formula": "Ca5P3H", "space_group": "P6_3/mcm", "property": "lattice thermal conductivity", "of": {"temperature_K": 300}, "method": {"name": "harmonic phonons by finite displacements in r²SCAN", "program": "Our DFT code for the forces and phonopy 4.13 for the interpolation, with our own scripts for the force constants and sums", "known_error": "In our tests of r²SCAN, 11 of 136 crystals with a measured structure had an imaginary mode, and in 7 crystals whose lowest mode was at 20i to 73i cm⁻¹, VASP's lay within 9 cm⁻¹ of it."}, "notes": ["Wavevectors q are in the reciprocal axes of the conventional cell."], "values": {"conductivity_W_per_m_K": null}, "structure": {"cell": {"a": 8.245, "c": 6.555}, "sites": [["Ca", "4d", "1/3", "2/3", 0], ["Ca", "6g", 0.2492, 0, 0.25], ["P", "6g", 0.6094, 0, 0.25], ["H", "2b", 0, 0, 0]], "relaxed_in": "r²SCAN", "starting_structure": "a calculated one from the Materials Project"}, "ground_state": {"method": "r²SCAN", "program": "our DFT code", "energy_above_hull_meV_per_atom": 0, "magnetic_order": "none"}, "notes_on_the_results": {"notes": ["No conductivity was calculated, since the Boltzmann equation needs every phonon to be real.", "There are imaginary modes at 1 of the 5 wavevectors that were calculated. The lowest calculated mode is 14i cm⁻¹ at q = (1/5, 0, 0). It has 89% of its kinetic energy on Ca and 11% on P, and moves the atoms mostly along c. Ca moves furthest. So the crystal would probably distort at 0 K, unless zero-point motion prevents it. Heat can make such a structure stable, which harmonic phonons can't show.", "The remaining notes are on the crystal's structure and ground state.", "At its size, the gap in r²SCAN is typically 20 to 40% too narrow, by our tests, and can be under half the real one."]}, "run_times": {"this_property": ["Our DFT code, r²SCAN single point, 2 runs (18 atoms): 16 s (175 k-points) and 31 s (288 k-points) on 4 vCPUs (AMD EPYC).", "Our DFT code, r²SCAN single point, 38 runs: from 35 s (18 atoms, 288 k-points) to 3.1 min (90 atoms, 35 k-points) on 16 vCPUs, summing to 60 min.", "Our DFT code, r²SCAN DFPT permittivity and Born charges with their ground state (18 atoms, 80 k-points, further k-points of its own for the field's response): 49 s on 16 vCPUs (AMD EPYC).", "phonopy, phonon spectrum and thermal properties from given force constants (18 atoms): 3 s on 4 vCPUs (AMD EPYC).", "phonopy, phonon density of states from given force constants (18 atoms): 2 s on 4 vCPUs (AMD EPYC).", "Together these used 16 vCPU-hours."]}}